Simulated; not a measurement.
{"formula": "Ba2SrB2S6", "space_group": "C2/m", "property": "Bader charges", "method": {"name": "r²SCAN+rVV10, with Bader's analysis of the density", "program": "our DFT code", "known_error": "In our tests on over 100 crystals, our DFT code's and VASP's mean charges of an element differed by 0.01 e in the median, and by about 0.3 e at most, in perchlorates, where our DFT code's match a calculation with all the electrons."}, "notes": ["A Bader charge is not an oxidation state: in a salt it's usually smaller, and in an alloy it also counts how the atoms share the space.", "Our own script averages the atoms' charges, and gives any maximum of the density on a bond between two like atoms of a non-metal or metalloid to those atoms.", "The remaining notes are on the crystal's structure and ground state.", "The gap in r²SCAN+rVV10 is typically 20 to 30% too narrow, by our tests."], "values": {"mean_charges_e": {"Ba": 1.54, "Sr": 1.53, "B": 1.79, "S": -1.36}, "mean_basin_volumes_Å3": {"Ba": 27.4, "Sr": 18.4, "B": 4.4, "S": 31.9}}, "structure": {"cell": {"a": 11.586, "b": 6.607, "c": 8.143, "beta": 118.77}, "sites": [["Ba", "4i", 0.2062, 0, 0.703], ["Sr", "2a", 0, 0, 0], ["B", "4i", 0.4599, 0, 0.2601], ["S", "4i", 0.2818, 0, 0.1521], ["S", "8j", 0.0513, 0.2636, 0.3135]], "relaxed_in": "r²SCAN+rVV10", "starting_structure": "a calculated one from the Alexandria database"}, "ground_state": {"method": "r²SCAN+rVV10", "program": "our DFT code", "energy_above_hull_meV_per_atom": 43, "magnetic_order": "none"}, "run_times": {"this_property": ["Our DFT code, r²SCAN+rVV10 single point with Bader charges (11 atoms, 144 k-points): 10 s on 16 vCPUs (AMD EPYC)."]}}